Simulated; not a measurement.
{"formula": "Li6Tl3In", "space_group": "P2_1/m", "property": "Bader charges", "method": {"name": "r²SCAN, with Bader's analysis of the density", "program": "our DFT code", "known_error": "In our tests on over 100 crystals, our DFT code's and VASP's mean charges of an element differed by 0.01 e in the median, and by about 0.3 e at most, in perchlorates, where our DFT code's match a calculation with all the electrons."}, "notes": ["Sites are numbered by element in the order of the structure's list, and are given only where an element's atoms differ by 0.05 e or more.", "A Bader charge is not an oxidation state: in a salt it's usually smaller, and in an alloy it also counts how the atoms share the space.", "Our own script averages the atoms' charges, and gives any maximum of the density on a bond between two like atoms of a non-metal or metalloid to those atoms.", "Electrons between the atoms, as in an electride, count as an atom's unless the density has a maximum there.", "The values leave out spin–orbit coupling."], "values": {"mean_charges_e": {"Li": 0.85, "Tl": -1.25, "In": -1.37}, "charges_of_unlike_sites_e": {"Tl1": -0.9, "Tl2": -1.7, "Tl3": -1.15}, "mean_basin_volumes_Å3": {"Li": 4.0, "Tl": 41.9, "In": 44.5}}, "structure": {"cell": {"a": 8.323, "b": 4.761, "c": 10.167, "beta": 105.58}, "sites": [["Li", "2e", 0.047, 0.25, 0.401], ["Li", "2e", 0.2478, 0.25, 0.9932], ["Li", "2e", 0.3529, 0.25, 0.3029], ["Li", "2e", 0.4469, 0.25, 0.6091], ["Li", "2e", 0.655, 0.25, 0.2029], ["Li", "2e", 0.8499, 0.25, 0.8006], ["Tl", "2e", 0.1463, 0.25, 0.6922], ["Tl", "2e", 0.7324, 0.25, 0.507], ["Tl", "2e", 0.9579, 0.25, 0.101], ["In", "2e", 0.5566, 0.25, 0.9072]], "relaxed_in": "r²SCAN", "starting_structure": "a calculated one from the Alexandria database"}, "ground_state": {"method": "r²SCAN", "program": "our DFT code", "energy_above_hull_meV_per_atom": 18, "magnetic_order": "none"}, "run_times": {"this_property": ["Our DFT code, r²SCAN single point with Bader charges (20 atoms, 240 k-points): 20 s on 16 vCPUs (Intel Xeon)."]}}